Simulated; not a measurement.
{"formula": "Tl6RuF12", "space_group": "P-1", "property": "electric field gradients and quadrupole couplings", "method": {"name": "r²SCAN", "program": "dft", "known_error": "In our tests on 74 crystals, none a known magnet or with a U, 83 quadrupole couplings lay typically 10% from the measured ones, but small ones can be far off, and in four salts with nearly degenerate d orbitals Fe's Mössbauer splittings were mostly 1.6 to 3 times too large."}, "notes": ["The gradients are for atoms at rest. Vzz is the tensor's principal value of largest size. A coupling is the size of eQVzz/h, for the isotope's tabulated quadrupole moment Q (Stone, IAEA, INDC(NDS)-0833, 2021). A site's number counts its element's sites in the structure's order.", "Spin–orbit coupling is left out, which can move the gradients at and beside Tl. In our tests it moved some heavy elements' by next to nothing, and Bi's in Bi₂Se₃ by over half.", "The gradients are those of the magnetic state, whose order, uneven filling of the orbitals or slight distortion can give a site a gradient or an asymmetry that the structure's symmetry forbids. Where it makes a site's atoms differ, the largest is given. An NQR line leaves out the hyperfine field of that order, which would split it.", "The remaining notes are on the crystal's structure and ground state.", "The magnetic orders were compared without spin–orbit coupling, which is strong on Ru, and can change which is lowest.", "r²SCAN can choose the wrong magnetic order, or give one to a crystal that really has none."], "caution": "Some of these results are doubtful; see the notes after them.", "structure": {"cell": {"a": 6.847, "b": 7.559, "c": 14.931, "alpha": 97.63, "beta": 103.19, "gamma": 97.88}, "sites": [["Tl", "2i", 0.0609, 0.3102, 0.3316], ["Tl", "2i", 0.1508, 0.3292, 0.8334], ["Tl", "2i", 0.1713, 0.8307, 0.436], ["Tl", "2i", 0.2075, 0.8786, 0.9463], ["Tl", "2i", 0.3012, 0.4915, 0.0953], ["Tl", "2i", 0.3882, 0.3417, 0.5936], ["Ru", "2i", 0.445, 0.0869, 0.2677], ["F", "2i", 0.0048, 0.2939, 0.9695], ["F", "2i", 0.0177, 0.3686, 0.1948], ["F", "2i", 0.0377, 0.1575, 0.4405], ["F", "2i", 0.1105, 0.4717, 0.6495], ["F", "2i", 0.1586, 0.0391, 0.2729], ["F", "2i", 0.2684, 0.8671, 0.7361], ["F", "2i", 0.2766, 0.4951, 0.4487], ["F", "2i", 0.3532, 0.6023, 0.9467], ["F", "2i", 0.3639, 0.1041, 0.1416], ["F", "2i", 0.4127, 0.34, 0.3023], ["F", "2i", 0.4588, 0.8341, 0.2392], ["F", "2i", 0.4783, 0.9241, 0.6028]], "relaxed_in": "r²SCAN", "starting_structure": "a calculated one from the Alexandria database"}, "values": {"sites": {"Tl1": {"Vzz_1e21_V_per_m2": -20.8, "asymmetry": 0.84}, "Tl2": {"Vzz_1e21_V_per_m2": 16.1, "asymmetry": 0.85}, "Tl3": {"Vzz_1e21_V_per_m2": 6.63, "asymmetry": 0.44}, "Tl4": {"Vzz_1e21_V_per_m2": -18.7, "asymmetry": 0.74}, "Tl5": {"Vzz_1e21_V_per_m2": 10.9, "asymmetry": 0.71}, "Tl6": {"Vzz_1e21_V_per_m2": 6.64, "asymmetry": 0.64}, "Ru": {"Vzz_1e21_V_per_m2": 17.6, "asymmetry": 0.38, "Vzz_axis": "towards a neighbouring F", "isotope": "101Ru", "quadrupole_coupling_size_MHz": 195, "highest_NQR_line_MHz": 57.1}, "F1": {"Vzz_1e21_V_per_m2": 3.32, "asymmetry": 0.95}, "F2": {"Vzz_1e21_V_per_m2": 12.6, "asymmetry": 0.25}, "F3": {"Vzz_1e21_V_per_m2": 11.6, "asymmetry": 0.18}, "F4": {"Vzz_1e21_V_per_m2": 10.1, "asymmetry": 0.2}, "F5": {"Vzz_1e21_V_per_m2": 11.3, "asymmetry": 0.42}, "F6": {"Vzz_1e21_V_per_m2": 15.8, "asymmetry": 0.3}, "F7": {"Vzz_1e21_V_per_m2": 8.91, "asymmetry": 0.35}, "F8": {"Vzz_1e21_V_per_m2": 2.64, "asymmetry": 0.18}, "F9": {"Vzz_1e21_V_per_m2": 12.3, "asymmetry": 0.01}, "F10": {"Vzz_1e21_V_per_m2": 11.2, "asymmetry": 0.31}, "F11": {"Vzz_1e21_V_per_m2": 15.2, "asymmetry": 0.43}, "F12": {"Vzz_1e21_V_per_m2": 11.7, "asymmetry": 0.13}}}, "ground_state": {"method": "r²SCAN", "program": "dft", "energy_above_hull_meV_per_atom": 43, "magnetic_order": "ferromagnetic", "kind_of_order_is_decided_in_this_method": false}, "notes_on_the_results": {"notes": ["By Löwdin's projections, Ru's d orbitals hold 5.86 electrons, and dxy + dx²−y² − (dxz + dyz)/2 − dz² is +0.65, with z along the axis of Vzz. These counts move charge from anions to cations, so they compare only between sites with like neighbours, and to about 0.03 electron. A positive imbalance makes Vzz more positive, but uneven p orbitals, which aren't counted, often outweigh it.", "We haven't compared a gradient at Tl1, Tl2, Tl3, Tl4, Tl5 and Tl6 with measurement, so the known error doesn't cover it.", "Where the asymmetry is near 1, Vzz's sign and axis say little.", "The remaining notes are on the crystal's structure and ground state.", "The crystal's relaxation began in space group R-3 with 19 atoms in the primitive cell, and didn't keep that symmetry.", "The magnetic order is undecided, since the lowest states are too close to rank with confidence.", "Without a U, the gap in r²SCAN of a compound with moments on an open d shell can be several times too narrow."]}, "run_times": {"this_property": ["r²SCAN single point with electric field gradients (76 atoms, 128 k-points, spin-polarised): 36 min on 32 vCPUs (Intel Xeon).", "r²SCAN single point (76 atoms, 128 k-points, spin-polarised): 38 min on 32 vCPUs (Intel Xeon).", "Together these used 39 vCPU-hours."]}}